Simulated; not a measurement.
{"material": "amorphous Ge₄₁As₂₅Se₃₄", "nominal_atomic_percent": {"As": 25.0, "Ge": 41.0, "Se": 34.0}, "how_its_cells_were_made": "A learned potential (a NEP) cooled 6 melts of about 100 atoms (starting temperature 1200 K) at 0.7 K/ps, under 0.3 GPa, and another, PET-MAD, annealed them. VASP, in r²SCAN+rVV10 without spin, then relaxed each glass's atoms and volume at 0 K. The melts were cooled under a load, which was chosen to bring six trial glasses near their measured densities. So fast a quench leaves more disorder than a real glass has, and the composition may really crystallise or unmix.", "cell": "Number 3 of 6. One cell's values scatter about the glass's.", "atoms_in_the_cell": {"As": 24, "Ge": 40, "Se": 33}, "structure": {"method": "A learned potential's quench, last relaxed in r²SCAN+rVV10 by our DFT code.", "cubic_cell_side_angstrom": 13.578, "positions_angstrom": {"As": [[3.37, 7.71, 12.94], [3.08, 4.46, 0.72], [2.28, 13.06, 9.34], [2.29, 9.88, 13.1], [11.95, 13.5, 0.9], [8.54, 3.11, 10.55], [12.38, 4.75, 3.98], [0.22, 2.12, 1.64], [8.32, 13.52, 7.85], [3.33, 1.64, 9.99], [3.83, 2.15, 0.46], [9.2, 2.42, 5.68], [6.43, 8.41, 2.38], [4.26, 9.32, 3.19], [9.65, 6.23, 1.51], [12.42, 3.61, 0.28], [8.62, 5.44, 12.93], [13.18, 12.28, 2.62], [9.41, 8.17, 7.46], [5.62, 8.39, 12.28], [3.88, 10.36, 6.93], [7.62, 6.81, 9.24], [12.24, 5.67, 1.68], [5.39, 0.74, 11.01]], "Ge": [[5.01, 11.82, 11.75], [0.3, 6.72, 4.98], [2.24, 7.12, 10.82], [9.03, 12.23, 9.81], [12.86, 8.95, 4.39], [12.82, 2.25, 3.84], [1.5, 4.2, 2.59], [5.12, 13.32, 4.22], [1.85, 12.71, 1.66], [4.84, 6.44, 1.85], [9.21, 6.96, 5.34], [1.92, 1.68, 12.07], [1.14, 1.6, 5.27], [10.33, 1.55, 7.82], [6.26, 6.11, 13.32], [5.14, 10.9, 4.84], [3.9, 5.57, 5.52], [3.27, 12.76, 7.11], [10.08, 11.98, 0.47], [8.49, 13.36, 12.76], [10.64, 1.21, 4.15], [1.13, 3.99, 12.81], [3.6, 10.9, 1.37], [5.99, 2.44, 12.82], [6.83, 7.08, 4.42], [8.44, 11.96, 3.72], [13.39, 8.02, 8.22], [12.24, 11.72, 11.02], [12.45, 9.98, 1.73], [3.53, 0.81, 2.53], [8.88, 7.53, 11.43], [10.03, 4.64, 4.92], [5.62, 8.14, 9.78], [0.39, 0.9, 8.6], [11.03, 3.4, 9.59], [11.2, 6.92, 8.52], [6.76, 4.67, 9.94], [10.53, 10.4, 7.0], [7.09, 1.53, 9.33], [8.55, 2.79, 13.03]], "Se": [[1.25, 2.73, 7.32], [5.75, 4.96, 3.76], [7.6, 11.29, 11.52], [8.84, 4.38, 2.72], [5.35, 12.35, 0.57], [0.85, 8.99, 10.14], [7.44, 10.59, 5.4], [5.08, 4.52, 11.74], [8.71, 10.58, 1.84], [10.56, 12.47, 4.68], [3.84, 6.76, 9.1], [11.3, 10.26, 12.83], [1.61, 12.82, 5.34], [11.4, 4.78, 7.52], [10.48, 10.34, 9.55], [10.17, 1.36, 1.84], [10.45, 0.09, 11.14], [13.04, 9.92, 6.75], [5.59, 10.37, 8.67], [1.03, 5.06, 10.66], [12.13, 13.5, 7.42], [1.22, 6.44, 7.15], [7.23, 0.39, 3.33], [5.35, 7.52, 6.19], [11.07, 6.59, 10.84], [13.3, 1.8, 10.66], [2.33, 6.6, 3.74], [2.97, 2.7, 4.04], [4.9, 0.77, 6.4], [10.55, 8.27, 3.86], [0.85, 8.73, 1.07], [6.02, 3.31, 8.11], [1.49, 13.01, 12.84]]}}, "density": {"method": "The volume that VASP's r²SCAN+rVV10 gave after the learned potential's quench.", "known_error": "It was about 4% under the measured density in 32 chalcogenide glasses and films.", "g_per_cm3": 4.85}, "thermal_conductivity": {"method": "Calculated by the harmonic theory of Allen and Feldman, in r²SCAN+rVV10 without spin, by our plane-wave PAW DFT code. That relaxed the cell's atoms again at its volume, to 0.003 eV/Å, and found its force constants by perturbation theory, at 300 eV and Γ. They were interpolated to 4×4×4 wavevectors, with the long-ranged forces of the Born charges. A mode's diffusivity sums its couplings to the others by the heat flux, and we gave that sum's delta function a Gaussian's standard deviation of 0.48 meV, which is four spacings of the lower half of the modes. The modes have Bose–Einstein statistics, and the structure is frozen at every temperature. Anharmonicity, the long free paths of sound waves, any electrons' heat and a film's interfaces are left out.", "known_error": "It usually reads low, and it failed its check on changes. For about 35 chalcogenide glasses and films at room temperature, it gave a median of about 0.75 of the measured value, and 0.6 to 1.15 for eight in ten. Most bulk selenides read about 0.7, as did Ge₂Sb₂Te₅, the best-measured film, while one laboratory's films and two Te-rich glasses mostly read high. It followed the changes among bulk Ge–Ga–Se glasses, but among like tellurides it did worse than assuming none. Other temperatures are unchecked, and many such glasses soften or crystallise below 600 K.", "at_300_k_w_per_m_k": 0.216, "along_x_y_and_z_at_300_k_w_per_m_k": [0.236, 0.185, 0.228], "by_temperature_w_per_m_k": {"100 K": 0.19, "150 K": 0.205, "200 K": 0.211, "250 K": 0.215, "300 K": 0.216, "400 K": 0.218, "500 K": 0.219, "600 K": 0.22}}, "dielectric_response": {"method": "Perturbation theory in r²SCAN+rVV10 by our DFT code, on one shifted k-point, with the ions' part from the harmonic modes at Γ. One soft mode can dominate that part in a cell.", "known_error": "These weren't checked against measurements, and defect levels in a quenched cell's gap can inflate them. In 99 chalcogenide cells the electronic constant was a median 6% above that of a method in VASP, and the static one 9%. In this cell, the program warned that the k-points may be too few for this response.", "electronic_dielectric_constant": 13.0, "static_dielectric_constant": 19.2, "mean_born_charges_e": {"As": -0.53, "Ge": 1.89, "Se": -1.91}}, "run_times": ["r²SCAN+rVV10 relaxation, perturbation theory with a field and Allen–Feldman sums in our DFT code (97 atoms): 834 s on 16 vCPUs (AMD EPYC)."]}